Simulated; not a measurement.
{"formula": "ScAgSn", "space_group": "P6_3mc", "property": "Bader charges", "method": {"name": "r²SCAN, with Bader's analysis of the density", "program": "our DFT code", "known_error": "In our tests on over 100 crystals, our DFT code's and VASP's mean charges of an element differed by 0.01 e in the median, and by about 0.3 e at most, in perchlorates, where our DFT code's match a calculation with all the electrons."}, "notes": ["A Bader charge is not an oxidation state: in a salt it's usually smaller, and in an alloy it also counts how the atoms share the space.", "Our own script averages the atoms' charges, and gives any maximum of the density on a bond between two like atoms of a non-metal or metalloid to those atoms.", "Electrons between the atoms, as in an electride, count as an atom's unless the density has a maximum there.", "The values leave out spin–orbit coupling."], "structure": {"cell": {"a": 4.585, "c": 7.086}, "sites": [["Sc", "2a", 0, 0, 0], ["Ag", "2b", "1/3", "2/3", 0.1778], ["Sn", "2b", "1/3", "2/3", 0.7787]], "relaxed_in": "r²SCAN", "starting_structure": "a calculated one from the Open Quantum Materials Database"}, "values": {"mean_charges_e": {"Sc": 1.54, "Ag": -0.84, "Sn": -0.69}, "mean_basin_volumes_Å3": {"Sc": 12.8, "Ag": 23.4, "Sn": 28.3}}, "ground_state": {"method": "r²SCAN", "program": "our DFT code", "energy_above_hull_meV_per_atom": 0, "magnetic_order": "none"}, "run_times": {"this_property": ["Our DFT code, r²SCAN single point with Bader charges (6 atoms, 847 k-points): 17 s on 4 vCPUs (AMD EPYC)."]}}